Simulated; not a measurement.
{"formula": "CoZrF6", "space_group": "R-3", "property": "magnetic ordering temperature, exchange couplings and magnons", "method": {"name": "r²SCAN+U (U = 2.3 eV on Co) fit to collinear orders' energies, with a classical Monte Carlo", "program": "The DFT code and UppASD 6.0.2", "known_error": "On oxides and fluorides with a U it was mostly too low, and came within a quarter of the measured ordering temperature for 7 of 9 in our first test but only 1 of 11 in a second, where it gave 0.1 to 2 times the measured one, and it was far too high for a ferromagnetic iodide."}, "notes": ["These values belong to the calculated collinear order, which may well not be the real one, and another order would have others.", "The couplings are from the energies of collinear orders, with the relaxed crystal held. 12 runs were made, in cells of up to 32 atoms. The k-meshes have 24 to 49 points.", "The model leaves out anisotropy, which can hold a collinear order against a small gain.", "The Curie–Weiss temperature is much rougher than an ordering temperature, and can have the wrong sign where couplings compete.", "A coupling's neighbours are the number of such pairs that an atom of its first site has, on average.", "With the same couplings, quantum spins S would have mean-field and Curie–Weiss temperatures (S + 1)/S times as large as these classical ones.", "With a U the couplings and magnons may still be too strong. Classical spins order too low, which can hide that in the temperature.", "The remaining notes are on the crystal's structure and ground state.", "In our tests on five chlorides and bromides, the gap in r²SCAN with a U was up to 1.5 eV too narrow. We have tested no fluoride, whose gap may be several eV too narrow.", "r²SCAN+U can choose the wrong magnetic order, or give one to a crystal that really has none."], "caution": "Some of these results are doubtful; see the notes after them.", "structure": {"cell": {"a": 5.481, "c": 13.911}, "sites": [["Co", "3a", 0, 0, 0], ["Zr", "3b", 0, 0, 0.5], ["F", "18f", -0.0028, 0.4074, 0.7498]], "relaxed_in": "r²SCAN+U (U = 2.3 eV on Co)", "starting_structure": "a measured one from the Crystallography Open Database"}, "values": {"neel_temperature_K": null, "mean_field_temperature_K": null, "curie_weiss_temperature_K": -4.5, "model_keeps_the_order": false, "magnon_bandwidth_meV": null, "mean_spins_with_what_they_induce_μB": {"Co": 3.0}, "chief_couplings": [{"pair": "Co–Co", "distance_Å": 5.48, "neighbours": 6, "spins": "parallel", "J_meV": -0.03}, {"pair": "Co–Co", "distance_Å": 5.61, "neighbours": 6, "spins": "opposed", "J_meV": -0.02}, {"pair": "Co–Co", "distance_Å": 7.85, "neighbours": 6, "spins": "opposed", "J_meV": -0.15}]}, "ground_state": {"method": "r²SCAN+U", "program": "dft", "energy_above_hull_meV_per_atom": 21, "magnetic_order": "antiferromagnetic"}, "notes_on_the_results": {"notes": ["They are fitted to E = −Σ J e·e over pairs of unit vectors, so a positive J favours parallel spins. There are 3 couplings, out to 7.8 Å, which take in those of longer bonds. The fit misses the energies by 0.00 meV per spin, where those energies span 1.0 meV per spin.", "All of one atom's couplings add up to: Co +0.85 meV. In such a sum each counts as positive where it favours this order. In the model, parallel spins lie 1.0 meV per spin above this order, with the structure held.", "Cooled in UppASD, the model ends in a spiral or canted state, 0.03 meV per spin below this order. That gain is 7.3% of the cooled state's energy. In that state the Co–Co pairs at 5.48 Å that are parallel in this order have a mean cosine of −0.33, and the Co–Co pairs at 5.61 Å that are opposed in this order have a mean cosine of +0.33.", "In a classical Monte Carlo (UppASD) the cooled state orders at 2.6 K, against 3.5 K in mean field. Since that state isn't the collinear order that was calculated, neither of its temperatures is given as a value."]}, "run_times": {"this_property": ["r²SCAN+U single point, 4 runs (16 atoms, spin-polarised): from 9 s (49 k-points) to 20 s (36 k-points) on 4 vCPUs (AMD EPYC), summing to 63 s.", "r²SCAN+U single point, 8 runs (spin-polarised): from 12 s (16 atoms, 48 k-points) to 46 s (32 atoms, 24 k-points) on 16 vCPUs, summing to 3.2 min.", "UppASD, classical Heisenberg Monte Carlo temperature scan with the model's ground state (2 spins and 18 couplings per cell, supercells of some thousands of spins): 23 s on 16 vCPUs (AMD EPYC).", "Together these used 61 vCPU-minutes."]}}